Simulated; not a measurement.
{"formula": "TiBr4", "space_group": "Pa-3", "property": "relaxed structure and ground state", "method": {"name": "optB88-vdW", "program": "VASP 6.6.1", "in_general": "The crystal is relaxed with density functional theory in VASP, a plane-wave PAW code, using optB88-vdW, a nonlocal van der Waals functional, with spin. DFT starts from a learned potential's guess (PET-MAD or PET-OMat) where that lies near the starting structure, and from the starting structure too where the guess goes far. A few collinear magnetic orders are tried wherever a moment survives, and the relaxation keeps the starting symmetry unless such an order lowers it. All this is at 0 K, for perfectly ordered crystals, without zero-point energy, spin–orbit coupling or a Hubbard U. VASP gives the energies, forces and stresses, and our own optimiser moves the atoms and the cell, with the stress corrected for the finite cutoff."}, "values": {"volume_Å3_per_atom": 34.34, "density_g_per_cm3": 3.55, "formation_energy_eV_per_atom": -1.222, "band_gap_eV": 2.57, "least_direct_gap_eV": 2.57, "magnetic_order": "none"}, "structure": {"cell": {"a": 11.117}, "sites": [["Ti", "8c", 0.1286, 0.1286, 0.1286], ["Br", "8c", 0.2498, 0.2498, 0.2498], ["Br", "24d", 0.0052, 0.2496, 0.009]], "relaxed_in": "optB88-vdW", "starting_structure": "a measured one from the Crystallography Open Database", "before_relaxation": {"space_group": "Pa-3", "cell": {"a": 11.258}, "sites": [["Ti", "8c", 0.1311, 0.1311, 0.1311], ["Br", "8c", 0.248, 0.248, 0.248], ["Br", "24d", 0.0094, 0.2482, 0.0165]]}}, "measured": ["Measured at an unlisted temperature: a = 11.258 Å (Zhurnal Neorganicheskoi Khimii 35, 882, 1990; COD 1535632). The relaxed volume is 3.7% smaller. In the measured cell, the relaxed fractional coordinates put every atom within 0.10 Å of its measured place."], "notes_on_the_results": {"notes": ["Relaxed TiBr₄: space group Pa-3, 40 atoms in the primitive cell, 34.34 Å³ per atom, 3.55 g/cm³", "Neighbours: Ti has 4 Br (1 at 2.33 and 3 at 2.34 Å) [TiBr₄ tetrahedron]. Br1 has 1 Ti at 2.33 Å. Br2 has 1 Ti at 2.34 Å.", "The strongest bonds, judged by their lengths, form separate TiBr₄ groups, and the shortest contact between those is Br–Br at 3.91 Å.", "Formation energy: −1.222 eV per atom, from hcp Ti (space group P6_3/mmc) and solid Br₂ (space group Cmce).", "Magnetism: no moments survive from a start with parallel spins.", "Band gap (optB88-vdW): 2.57 eV, direct, at Γ."]}, "run_times": {"this_calculation": ["The learned potential PET-MAD, first guess at the structure, which DFT may not use (40 atoms): 17 s on 4 vCPUs (AMD EPYC).", "VASP, optB88-vdW single point (40 atoms, 4 k-points, spin-polarised, light settings): 4.7 min on 32 vCPUs (AMD EPYC).", "The learned potential PET-OMat, finite-difference Hessian to precondition DFT's relaxation, 2 runs (40 atoms): 13 to 18 s each on 4 vCPUs (AMD EPYC).", "VASP, optB88-vdW relaxation, 2 runs (40 atoms): 7.2 min (3×3×3 k-mesh, 3 steps) and 26 min (4 k-points, 6 steps) on 32 vCPUs (AMD EPYC).", "VASP, optB88-vdW single point with band energies (40 atoms, 2×2×2 k-mesh, bands at 20 k-points): 18 min on 32 vCPUs (AMD EPYC).", "Together these used 29 vCPU-hours."]}}